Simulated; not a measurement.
{"formula": "K2NaGaP2", "space_group": "Ibam", "property": "refractive index and optical absorption", "method": {"name": "r²SCAN+rVV10 by independent particles, moved to HSE06's gap, without excitons, local fields, phonons or spin–orbit coupling", "program": "dft", "known_error": "In our tests on 54 crystals with direct gaps over 1.2 eV, it missed the refractive index measured below the gap by 3% on average, while Abbe numbers were about a quarter too high, and absorption near the edge was often only half the measured."}, "notes": ["The onsets share the error of HSE06's gap. In our tests on 150 semiconductors to which it gave 1 to 4 eV, HSE06 missed the measured gap by 0.3 eV on average, and was up to about 1 eV too narrow in ionic ones.", "Coordinates of k are in the reciprocal axes of the conventional cell.", "The remaining notes are on the crystal's structure and ground state.", "The gap in r²SCAN+rVV10 is typically 20 to 30% too narrow, by our tests."], "values": {"refractive_index_at_long_wavelengths": 2.5, "electronic_permittivity": 6.25, "refractive_index_at_589_nm": 2.83, "refractive_index_at_589_nm_by_polarisation": {"along a": 2.81, "along b": 2.76, "along c": 2.93}, "birefringence_at_long_wavelengths": 0.146, "birefringence_at_589_nm": 0.168, "abbe_number": null, "onset_of_direct_absorption_at_1_per_μm_eV": 2.39, "onset_above_band_gap_eV": 0.13, "onset_of_direct_absorption_at_10_per_μm_eV": 2.65, "direct_absorption_at_589_nm_per_μm": 0, "efficiency_of_an_ideal_solar_cell_0.5_μm_thick_by_direct_absorption_percent": 14.5}, "structure": {"cell": {"a": 6.54, "b": 14.387, "c": 6.35}, "sites": [["K", "8j", 0.2407, 0.1741, 0], ["Na", "4a", 0, 0, 0.25], ["Ga", "4b", 0.5, 0, 0.25], ["P", "8j", 0.2, 0.4075, 0]], "relaxed_in": "r²SCAN+rVV10", "starting_structure": "a measured one from the Crystallography Open Database"}, "ground_state": {"method": "r²SCAN+rVV10", "program": "dft", "energy_above_hull_meV_per_atom": 0, "magnetic_order": "none"}, "notes_on_the_results": {"notes": ["Every transition is moved up by 0.34 eV, which makes the least direct gap 2.26 eV, as in HSE06. That is also its band gap.", "The transition across r²SCAN+rVV10's least direct gap, at a point near k = (0, 1, 0.25), is weak: its Kane energy 2|p|²/m is 0.04 eV, as a mean over polarisations (0.00 along a, 0.11 along b and 0.00 along c). The first transition at that point whose mean Kane energy is 1 eV or more lies 1.43 eV higher.", "Some polarisation reaches 1 per μm at 2.31 eV, and at 2.51 eV all of them do, a spread of 0.20 eV. By axis, it is first reached at 2.31 eV along a, 2.51 eV along b and 2.46 eV along c.", "Up to 9 eV, the mean ε₂, smoothed, has a peak of 13 at 4.6 eV.", "The mean index rises by 0.5230 from 656 to 486 nm, for an Abbe number of 3.5, which doesn't count, since the crystal absorbs at or near those wavelengths.", "Sunlight (AM1.5G) offers 9.6 mA/cm² above the band gap of 2.26 eV, of which a film 500 nm thick on a mirror, with no reflection at its front, absorbs 8.1. With only the radiative loss of a perfect absorber with that gap, a film's efficiency would be 14.5%."]}, "run_times": {"this_property": ["HSE06 single point with band energies (12 atoms, 32 k-points, bands at 8 k-points): 29 s on 16 vCPUs (AMD EPYC).", "r²SCAN+rVV10 single point with independent-particle optics, 2 runs (12 atoms, 72 k-points): 27 s (1 k-point for the optics, 22 empty bands) and 3.8 min (55 empty bands) on 4 vCPUs (AMD EPYC).", "Together these used 25 vCPU-minutes."]}}